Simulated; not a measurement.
{"formula": "Zr3Ga4", "space_group": "Cmcm", "property": "plasma frequency and Fermi velocity", "method": {"name": "r²SCAN", "program": "The DFT code and BoltzTraP2 26.3.1", "known_error": "In our tests on 28 metals, its plasma frequencies missed the measured ones by 13% in the median and were mostly too high, most of all in the magnets Fe and FeSn, at 1.7 and 2.6 times the measured."}, "notes": ["BoltzTraP2 interpolated the bands from 380 irreducible k-points. The sums over the Fermi surface are at 300 K, without spin–orbit coupling. The plasma frequency is Drude's, unscreened. All electrons are taken to have one mean free path λ, which isn't calculated. Correlations that make electrons heavier are left out."], "values": {"plasma_frequency_eV": 3.24, "rms_fermi_velocity_1e5_m_per_s": 3.94, "resistivity_times_mean_free_path_1e-16_ohm_m2": 19.4, "lowest_plasma_frequency_eV": 3.16, "highest_plasma_frequency_eV": 3.38, "resistivity_times_mean_free_path_along_best_axis_1e-16_ohm_m2": 17.7, "resistivity_times_mean_free_path_along_worst_axis_1e-16_ohm_m2": 20.8}, "structure": {"cell": {"a": 3.873, "b": 10.115, "c": 13.193}, "sites": [["Zr", "4c", 0, 0.0119, 0.25], ["Zr", "8f", 0, 0.3009, 0.1], ["Ga", "4a", 0, 0, 0], ["Ga", "4c", 0, 0.7415, 0.25], ["Ga", "8f", 0, 0.4099, 0.6041]], "relaxed_in": "r²SCAN", "starting_structure": "a calculated one from the Alexandria database"}, "ground_state": {"method": "r²SCAN", "program": "dft", "energy_above_hull_meV_per_atom": 45, "magnetic_order": "none"}, "notes_on_the_results": {"notes": ["The plasma frequency is 3.38 eV along a, 3.18 along c and 3.16 along b, with a root mean square of 3.24. On their own k-mesh, these sums have 0.48 states per eV and atom at the Fermi level.", "The resistivity times λ is 17.7 × 10⁻¹⁶ Ω m² along a, 19.9 along b and 20.8 along c, with a harmonic mean of 19.4."]}, "run_times": {"this_property": ["r²SCAN single point with band energies, 5 runs (14 atoms, 160 k-points): from 9 s (bands at 60 k-points) to 35 s (bands at 320 k-points) on 16 vCPUs (AMD EPYC), summing to 1.8 min.", "BoltzTraP2, band interpolation and Boltzmann transport, 3 runs (14 atoms, 8 bands): from 3 s (60 irreducible k-points) to 4 s (176 irreducible k-points) on 4 vCPUs (Intel Xeon), summing to 10 s.", "Together these used 30 vCPU-minutes."]}}